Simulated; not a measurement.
{"formula": "SrAlSiH", "space_group": "P3m1", "property": "infrared spectrum", "method": {"name": "r²SCAN, from the harmonic vibrations at Γ and the Born charges", "program": "dft", "known_error": "In our tests of r²SCAN on 200 measured infrared and Raman lines of 41 crystals, half of the frequencies were within 1.6% and nine in ten within 7%, soft ones worst, but no intensity was compared with a measurement."}, "notes": ["By symmetry, the optical modes are 3A1 + 3E, seen in both Raman and infrared spectra.", "Only a few kinds of bond are examined in naming a mode's motion, so it may also stretch others.", "The lines are at their harmonic, transverse frequencies. Stability away from Γ wasn't calculated. Intensities are areas, averaged over directions and for a mole of the formula as it's written. A relative one has the largest as 100. Brackets give the direction of the field that is absorbed. Only the main shares of the kinetic energy are given."], "caution": "Some of these results are doubtful; see the notes after them.", "structure": {"cell": {"a": 4.217, "c": 4.973}, "sites": [["Sr", "1a", 0, 0, 0], ["Al", "1b", "1/3", "2/3", 0.459], ["Si", "1c", "2/3", "1/3", 0.5534], ["H", "1b", "1/3", "2/3", 0.1099]], "relaxed_in": "r²SCAN", "starting_structure": "a calculated one from the Materials Project"}, "values": {"infrared_active_lines": 6, "strongest_line_cm-1": 844, "its_intensity_km_per_mol": 3358, "total_intensity_km_per_mol": 7436, "highest_polar_longitudinal_frequency_cm-1": 1356, "lines": [{"frequency_cm-1": 152, "symmetry": "E (⊥ c)", "relative_intensity": 4, "raman_active": true, "kinetic_energy": "Sr 39%, Si 32%, Al 29%"}, {"frequency_cm-1": 162, "symmetry": "A1 (∥ c)", "relative_intensity": 8, "raman_active": true, "kinetic_energy": "Si 54%, Sr 36%"}, {"frequency_cm-1": 257, "symmetry": "A1 (∥ c)", "relative_intensity": 0, "raman_active": true, "kinetic_energy": "Al 69%, Si 26%", "motion": "shifts AlH groups"}, {"frequency_cm-1": 419, "symmetry": "E (⊥ c)", "relative_intensity": 29, "raman_active": true, "kinetic_energy": "Al 52%, Si 48%", "motion": "stretches Al–Si"}, {"frequency_cm-1": 844, "symmetry": "E (⊥ c)", "relative_intensity": 100, "raman_active": true, "kinetic_energy": "H 99%", "motion": "turns AlH groups"}, {"frequency_cm-1": 1286, "symmetry": "A1 (∥ c)", "relative_intensity": 80, "raman_active": true, "kinetic_energy": "H 98%", "motion": "stretches Al–H"}]}, "ground_state": {"method": "r²SCAN", "program": "dft", "energy_above_hull_meV_per_atom": 0, "magnetic_order": "none"}, "notes_on_the_results": {"notes": ["The second strongest line, at 1286 cm⁻¹, is 80% as strong as the strongest, so a small error could make them change places.", "The Born charges, as means over directions and each element's atoms, are 2.24 for Sr, 1.85 for Al, −2.63 for Si and −1.45 for H. A line's dipole needn't follow from the mean Born charges, since their principal values run from 1.23 to 2.15 for Al.", "The remaining notes are on the crystal's structure and ground state.", "At its size, the gap in r²SCAN is typically 20 to 40% too narrow, by our tests, and can be under half the real one."]}, "run_times": {"this_property": ["r²SCAN DFPT Γ-point phonons, permittivity and Born charges with their ground state (4 atoms, 448 k-points, further k-points of its own for the field's response): 16 s on 16 vCPUs (AMD EPYC)."]}}